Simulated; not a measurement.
{"formula": "Sr2YPt4In3", "space_group": "P-4m2", "property": "relaxed structure and formation energy", "method": {"name": "r²SCAN", "program": "our DFT code", "known_error": "On alloys and other crystals with few anions or none in our tests, it missed measured formation enthalpies by 0.05 eV per atom and volumes by 1.5% on average. Its competing phases and elements may have used any of our builds. Put on one zero, their energies agreed within 0.13 meV per atom in nine of ten, but about one magnetic run in fifty ended in another state."}, "notes": ["A learned potential took the relaxation's first steps, and DFT finished it. No distortion of lower symmetry was looked for, except any that an order of spins or orbitals brings, so the crystal may be unstable against one.", "The values with spin–orbit coupling rest on a further run, with no atom moved. All the others leave it out. In our tests on six compounds, our DFT code and VASP differed by 0.01 eV per atom on average in the coupling's effect on the formation energy.", "The hull is built from a list of measured and predicted phases of these elements, in the same method. Most of those were relaxed by a learned potential and then loosely by DFT, which in a few left the potential's cell as it was.", "In our tests the cohesive energies of 22 transition metals missed by 0.4 eV per atom on average, and a compound carries its elements' errors in proportion.", "The states at the Fermi level are averaged over about 0.1 eV.", "A label such as Pt1 counts that element's sites, in the structure's order.", "Our list of phases has no other structure of this formula, so none was compared."], "values": {"formation_energy_eV_per_atom": -0.866, "energy_above_hull_meV_per_atom": 92, "cohesive_energy_eV_per_atom": 4.63, "band_gap_eV": 0.0, "states_at_fermi_level_per_eV_per_atom": 0.51, "unenhanced_sommerfeld_coefficient_mJ_per_K2_per_mol_of_atoms": 1.2, "density_g_per_cm3": 9.53, "volume_Å3_per_atom": 24.2, "magnetic_order": "none", "formation_energy_with_spin_orbit_eV_per_atom": -0.835, "band_gap_with_spin_orbit_eV": 0.0, "states_at_fermi_level_with_spin_orbit_per_eV_per_atom": 0.53, "dimensions_of_bonding": 3, "is_polar": false, "nearest_neighbours_Å": {"Pt–In": 2.68, "Y–Pt": 2.82, "Sr–Pt": 3.43}, "neighbours": {"Sr": "8 Pt (4 at 3.43 and 4 at 3.60 Å), 7 In (4 at 3.46, 2 at 3.90 and 1 at 3.91 Å) and 2 Y at 3.90 Å", "Y": "4 Pt at 2.82 Å, 4 In at 3.26 Å and 4 Sr at 3.90 Å [distorted cuboctahedron]", "Pt1 and Pt2": "4 In at 2.69 Å, 4 Pt at 3.26 Å and 4 Sr at 3.43 Å [distorted cuboctahedron]", "Pt3": "3 In (1 at 2.68 and 2 at 2.82 Å), 2 Y at 2.82 Å and 4 Sr at 3.60 Å", "In1": "4 Pt at 2.82 Å, 4 Y at 3.26 Å and 4 Sr at 3.90 Å [distorted cuboctahedron]", "In2": "5 Pt (1 at 2.68 and 4 at 2.69 Å) and 4 Sr at 3.46 Å"}, "lowest_mixture_of_other_formulas": [{"formula": "SrPtIn", "space_group": "Pnma", "share_of_atoms": 0.6, "formation_energy_eV_per_atom": -0.882, "structure_is_from": "the Materials Project"}, {"formula": "YPt2In", "space_group": "P6_3/mmc", "share_of_atoms": 0.4, "formation_energy_eV_per_atom": -1.073, "structure_is_from": "the Materials Project"}], "energy_above_that_mixture_meV_per_atom": 92}, "structure": {"cell": {"a": 4.614, "c": 11.367}, "sites": [["Sr", "2g", 0, 0.5, 0.2768], ["Y", "1a", 0, 0, 0], ["Pt", "1c", 0.5, 0.5, 0.5], ["Pt", "1d", 0, 0, 0.5], ["Pt", "2g", 0, 0.5, 0.8573], ["In", "1b", 0.5, 0.5, 0], ["In", "2g", 0, 0.5, 0.6212]], "relaxed_in": "r²SCAN", "before_relaxation": {"source": "a calculated one from the Alexandria database", "space_group": "P-4m2", "cell": {"a": 4.653, "c": 11.426}, "sites": [["Sr", "2g", 0, 0.5, 0.2772], ["Y", "1a", 0, 0, 0], ["Pt", "1c", 0.5, 0.5, 0.5], ["Pt", "1d", 0, 0, 0.5], ["Pt", "2g", 0, 0.5, 0.8577], ["In", "1b", 0.5, 0.5, 0], ["In", "2g", 0, 0.5, 0.6219]]}}, "notes_on_the_results": {"notes": ["The formation energy is relative to fcc Sr (ferromagnetic in r²SCAN, unlike the real metal; the moments lower that metal by about 8 meV per Sr atom), hcp Y (ferromagnetic in r²SCAN, unlike the real metal; the moments lower that metal by about 40 meV per Y atom), fcc Pt and tetragonal In.", "No lower state came from starting with parallel or opposed spins."]}, "run_times": {"relaxation_and_ground_state": ["The learned potential PET-MAD, first guess at the structure, which DFT may not use (10 atoms): 13 s on 4 vCPUs (Intel Xeon).", "Our DFT code, r²SCAN single point, 8 runs: from 15 s (10 atoms, 128 k-points, light settings) to 78 s (20 atoms, 64 k-points, spin-polarised, light settings) on 4 vCPUs (Intel Xeon), summing to 4.1 min.", "Our DFT code, r²SCAN single point, 2 runs (20 atoms, 64 k-points, spin-polarised, light settings): 24 to 38 s each on 16 vCPUs (Intel Xeon).", "Our DFT code, r²SCAN relaxation (10 atoms, 192 k-points, 5 steps): 8 s on 16 vCPUs (AMD EPYC).", "Our DFT code, r²SCAN single point with band energies (10 atoms, 196 k-points, bands at 101 k-points): 12 s on 16 vCPUs (Intel Xeon).", "Our DFT code, r²SCAN single point with density of states (10 atoms, 147 k-points, 1,176-point k-mesh for the density of states): 13 s on 16 vCPUs (Intel Xeon).", "Our DFT code, r²SCAN+SOC single point with density of states (10 atoms, 147 k-points, 1,176-point k-mesh for the density of states): 27 s on 16 vCPUs (AMD EPYC).", "Together these used 50 vCPU-minutes."]}}